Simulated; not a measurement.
{"formula": "C4H6DyFO6", "space_group": "C2/m", "property": "orbital make-up of the electronic states", "method": {"name": "r²SCAN+rVV10, with Löwdin's projections of the states", "program": "our DFT code", "known_error": "In our tests on 61 crystals, our DFT code and VASP agreed within 0.05 eV on a centre and 1 point on a share nine times in ten, but another choice of orbitals often changes a share by 10 to 60% of itself, and typically moves a centre by 0.1 eV, or by 0.3 for an early metal's d and 0.7 for a metal's p."}, "notes": ["Our DFT code projects the states on free atoms' orbitals, made orthogonal by Löwdin's method, and our own script averages over energy, so counts and shares are approximate.", "A shell's centre is the mean energy of the middle 80% of its filled states, over all its element's atoms, and its marks are the means around their 10% and 90% points. Its count includes its share of the bonds, so a formally empty shell has one too.", "What a shell has below the lowest energy that is counted, as in the 2s bands of N, O and F, is left out, so its count can be short.", "Energies are from the valence-band top, and states are counted down to −12 eV. A shell may have gaps between its marks, so its centre is a mean and needn't be a level. Weight in a distant band can pull a mark far out, and the centre too.", "The shares of the highest filled and the lowest empty state are means over any states that are degenerate with them. Those within 0.3 eV can differ, since a flatter band nearby can outweigh that state.", "The rest of the states lies in shells that aren't named, such as most elements' outer s, or in no orbital, as between the atoms. Most metals' empty p shells aren't projected on, so their neighbours' counts and shares take in part of that weight.", "The d shell of Dy is wide enough to take in part of the neighbours' states, so its weight in the filled states can be too high.", "The remaining notes are on the crystal's structure and ground state.", "Dy is calculated as trivalent, with its 4f electrons held in the core, so their moment and levels are left out. Its PAW file is pslibrary's, regenerated with an added f projector that was set by agreement with VASP.", "The gap in r²SCAN+rVV10 is usually too narrow, but the 4f levels that are left out, above all Pr's and Tb's, can really lie inside a wide gap, and make the real one narrower still."], "structure": {"cell": {"a": 9.018, "b": 9.714, "c": 8.809, "beta": 119.22}, "sites": [["Dy", "4i", 0.1003, 0, 0.2358], ["H", "8j", 0.0504, 0.3906, 0.242], ["H", "8j", 0.1223, 0.3359, 0.9596], ["H", "8j", 0.1698, 0.078, 0.5835], ["C", "8j", 0.0872, 0.3752, 0.8301], ["C", "8j", 0.1324, 0.2707, 0.7319], ["O", "4i", 0.2067, 0, 0.5399], ["O", "4i", 0.3257, 0, 0.1594], ["O", "8j", 0.079, 0.1492, 0.7211], ["O", "8j", 0.2206, 0.3088, 0.6652], ["F", "4g", 0, 0.1312, 0]], "relaxed_in": "r²SCAN+rVV10", "starting_structure": "a measured one from the Crystallography Open Database"}, "values": {"filled_shells": {"Dy 5d": {"electrons_per_atom": 1.1, "centre_eV": -3.62, "lower_mark_eV": -7.1, "upper_mark_eV": -0.8}, "H 1s": {"electrons_per_atom": 0.6, "centre_eV": -5.2, "lower_mark_eV": -9.4, "upper_mark_eV": -1.5}, "C 2p": {"electrons_per_atom": 2.3, "centre_eV": -5.23, "lower_mark_eV": -8.5, "upper_mark_eV": -1.5}, "O 2p": {"electrons_per_atom": 4.7, "centre_eV": -2.94, "lower_mark_eV": -6.9, "upper_mark_eV": -0.4}, "F 2p": {"electrons_per_atom": 5.6, "centre_eV": -2.65, "lower_mark_eV": -3.4, "upper_mark_eV": -1.7}}, "shares_within_0.3_eV_of_the_valence_band_top_percent": {"O 2p": 77, "C 2p": 11, "H 1s": 6, "F 2p": 3, "Dy 5d": 1, "the rest": 3}, "shares_within_0.3_eV_of_the_conduction_band_bottom_percent": {"C 2p": 46, "O 2p": 23, "Dy 5d": 18, "H 1s": 8, "the rest": 5}, "shares_of_the_highest_filled_state_percent": {"O 2p": 78, "C 2p": 8, "H 1s": 8, "F 2p": 4, "the rest": 2}, "shares_of_the_lowest_empty_state_percent": {"C 2p": 46, "Dy 5d": 21, "O 2p": 21, "H 1s": 7, "the rest": 5}}, "ground_state": {"method": "r²SCAN+rVV10", "program": "our DFT code", "energy_above_hull_meV_per_atom": 127, "magnetic_order_without_4f_moments": "none"}, "notes_on_the_results": {"notes": ["The remaining notes are on the crystal's structure and ground state.", "Its volume ends 6% smaller than in the measured structure from which it began. The calculation leaves out thermal and zero-point expansion."]}, "run_times": {"this_property": ["Our DFT code, r²SCAN+rVV10 single point with density of states (36 atoms, 4×4×4 k-mesh, 648-point k-mesh for the density of states): 55 s on 16 vCPUs (AMD EPYC)."]}}